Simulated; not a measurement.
{"reaction": "MoF5Cl → MoF5 + Cl", "what": "Loss of Cl from chloropentafluoromolybdenum as a radical, in the gas", "about": "Each species is calculated as one uncharged molecule in vacuum, in its lowest form found, whatever its form in a real solid, liquid or vapour. Molecules are chosen to fill series, and some have never been made.", "series": ["Loss of X from MoF5X as a radical, in the gas"], "method": {"program": "The DFT code, in Gaussian basis sets, with all electrons and scalar relativity (X2C).", "structures": "Shapes, conformers and spins were searched with the learned potential OrbMol-v2. The lowest few of each spin were then relaxed in PBE0-D3(BJ), which also gave the harmonic vibrations. That used x2c-TZVPPall on C and H, and the energies' basis on other atoms.", "energies": "Single points on those structures, each with a search for lower electronic states, in x2c-TZVPPall (quadruple zeta from K on) with added diffuse functions, and with no counterpoise correction. Open shells are unrestricted, and so is a singlet where that lowers it. Each species has the spin that is lowest in ωB97M-V, which is the main method. ωB97M(2) is a double hybrid. Its second-order term can fail badly for a partly filled d shell, above all in the first row.", "CCSD(T)": "On restricted Hartree–Fock orbitals, in x2c-TZVPPall, plus MP2's change on going to x2c-QZVPPall with added diffuse functions. Hf to Hg instead have cc-pwCVTZ-PP and cc-pwCVQZ-PP, with core potentials. The valence is correlated, with any shells just under it, and the rest is frozen. It isn't extrapolated to a complete basis.", "thermal_terms": "An ideal gas at 1 bar, of rigid rotors with PBE0-D3(BJ)'s unscaled harmonic vibrations. The entropy of modes under about 100 cm⁻¹ is damped by Grimme's formula. Only one conformer counts, so entropies and free energies of floppy molecules are rough. All the methods share these terms, and the spin–orbit shift.", "charges_and_bond_orders": "Intrinsic charges and spin populations come from the DFT code's own form of intrinsic atomic orbitals, and bond orders are Wiberg–Mayer indices in similar orbitals.", "spin_orbit_coupling": "Its shift is that of self-consistent two-component PBE0, in a triple-zeta basis with spin–orbit core potentials on heavy atoms. A light degenerate radical has its first-order lowering instead, and a free F, Cl or Br atom has its hydride's shift plus that lowering (an atom's from the DFT code's built-in PBE atom)."}, "check_against_measurements": "On 30 measured transition metals' bond enthalpies (nearly all to F, Cl or methyl, and none of them to Zr or Hf), ωB97M-V is off by a mean of 18 kJ/mol (4.8%), and passes the marks that were set beforehand. Its changes between like molecules are 23% off, and 47 of the 49 clear ones have the right sign. The other methods' mean errors are PBE0-D3(BJ) 3.7%, r²SCAN-D4 6.2%, ωB97M(2) 5.3%, CCSD(T) 3.8% on 25. CCSD(T)'s leaves out 1 case with a free Cu atom or opposed spins, withheld by a rule made after this check showed that such values can be far off.", "check_of_the_search": "Of 139 random reactions that were searched again, with 2.5 times the effort and other random starts, 0 of 263 species and 2 of 32 saddles came out over 4 kJ/mol lower. The largest fall in a barrier was 41 kJ/mol (13%). The reaction enthalpies moved by a mean of 0.1 kJ/mol (0.04%). That leaves out 1 whose repeat hadn't ended.", "products_less_reactants": {"enthalpy_at_298_K_kJ_per_mol": {"ωB97M-V": 180.5, "PBE0-D3(BJ)": 201.1, "r²SCAN-D4": 249.2, "ωB97M(2)": 204.2, "CCSD(T)": 188.2}, "agreement": "The 5 values agree on its sign. They span 69 kJ/mol, or 38% of ωB97M-V's.", "its_parts_kJ_per_mol": {"ωB97M-V electronic energy": 188.2, "spin–orbit shift": -4.8, "PBE0-D3(BJ) zero-point energy": -6.2, "heating to 298 K": 3.4}, "PBE0-D3(BJ)_entropy_at_298_K_J_per_mol_K": 153, "ωB97M-V_Gibbs_energy_at_1_bar_kJ_per_mol": {"298 K": 135, "500 K": 104, "700 K": 74}, "D3(BJ)_dispersion's_part_of_PBE0's_value_kJ_per_mol": 6.9}, "the_broken_bond_in_PBE0-D3(BJ)": {"ligand": "Cl", "distances_Å": {"Mo–Cl": 2.246}, "bond_order": 1.03, "relaxed_force_constant_N_per_m": 272, "ligand's_intrinsic_charge_e": -0.21, "ligand's_Bader_charge_e": -0.38, "electronic_energy_to_part_the_unrelaxed_fragments_kJ_per_mol": 312, "their_relaxation_afterwards_kJ_per_mol": {"the rest": -103, "the ligand": 0}}, "ceilings_on_the_rate": {"method": "A rough ceiling, as no path was searched: the equilibrium constant, times the rate at which the two products would rejoin if every collision of hard spheres 5 Å across did so, and at most kT/h. A barrier to rejoining, a change of spin or the need to line up makes the real rate lower, perhaps by powers of ten. It's the forward rate alone, in the high-pressure limit, so a small molecule at a reactor's pressure can be far slower, and a surface far faster. The rates aren't checked against measurements, and an error of 10 kJ/mol changes one 8-fold at 300 °C. The methods share their entropies, whose error can be tenfold too, and isn't in the spread.", "200 °C": {"log10_of_the_rate_per_s": {"ωB97M-V": -2.1, "PBE0-D3(BJ)": -4.4, "r²SCAN-D4": -9.7, "ωB97M(2)": -4.7, "CCSD(T)": -2.9}, "spread_across_methods_in_powers_of_ten": 7.6, "in_ωB97M-V": {"set_by": "the products' parting", "ΔH_kJ_per_mol": 181, "log10_of_the_prefactor_of_exp(−ΔH/RT)_per_s": 17.8}}, "300 °C": {"log10_of_the_rate_per_s": {"ωB97M-V": 1.3, "PBE0-D3(BJ)": -0.6, "r²SCAN-D4": -4.9, "ωB97M(2)": -0.8, "CCSD(T)": 0.6}, "spread_across_methods_in_powers_of_ten": 6.3, "in_ωB97M-V": {"set_by": "the products' parting", "ΔH_kJ_per_mol": 181, "log10_of_the_prefactor_of_exp(−ΔH/RT)_per_s": 17.8}}, "400 °C": {"log10_of_the_rate_per_s": {"ωB97M-V": 3.7, "PBE0-D3(BJ)": 2.1, "r²SCAN-D4": -1.6, "ωB97M(2)": 1.9, "CCSD(T)": 3.1}, "spread_across_methods_in_powers_of_ten": 5.3, "in_ωB97M-V": {"set_by": "the products' parting", "ΔH_kJ_per_mol": 181, "log10_of_the_prefactor_of_exp(−ΔH/RT)_per_s": 17.7}}}, "species": [{"species": "MoF5Cl", "name": "chloropentafluoromolybdenum", "formula": "ClF5Mo", "spin": "singlet", "starts_relaxed": {"by the learned potential": 16, "by DFT, until clearly higher": 3}, "in_PBE0-D3(BJ)": {"bonds_to_the_centre": [{"ligand": "F", "count": 5, "distances_Å": {"Mo–F": 1.821}, "bond_order": 0.82, "relaxed_force_constant_N_per_m": 468, "ligand's_intrinsic_charge_e": -0.39}, {"ligand": "Cl", "count": 1, "distances_Å": {"Mo–Cl": 2.246}, "bond_order": 1.03, "relaxed_force_constant_N_per_m": 272, "ligand's_intrinsic_charge_e": -0.21}], "angles_degrees": {"Cl–Mo–F": [91, 180], "F–Mo–F": [89, 90, 177]}, "centre's_charge_e": {"intrinsic": 2.17, "Bader": 3.15}, "dipole_moment_D": 1.07, "highest_filled_level_eV": -10.63, "orbital_gap_eV": 4.94, "zero_point_energy_kJ_per_mol": 35.2, "entropy_at_298_K_J_per_mol_K": 375, "strongest_harmonic_infrared_bands_[cm⁻¹,km/mol]": [[229, 29], [259, 39], [413, 95], [672, 132], [737, 765]], "atoms_Å": "Mo 0.000 0.000 0.000; F 0.747 1.422 -0.856; F 0.488 -1.086 -1.377; F -0.562 1.102 1.336; F -1.563 0.343 -0.884; F -0.819 -1.406 0.818; Cl 1.921 -0.421 1.084"}}, {"species": "MoF5", "name": "molybdenum pentafluoride", "formula": "F5Mo", "spin": "doublet", "⟨S²⟩_in_ωB97M-V": 0.752, "starts_relaxed": {"by the learned potential": 16, "by DFT, until clearly higher": 6}, "in_PBE0-D3(BJ)": {"bonds_to_the_centre": [{"ligand": "F", "count": 2, "distances_Å": {"Mo–F": 1.809}, "bond_order": 0.88, "relaxed_force_constant_N_per_m": 308, "ligand's_intrinsic_charge_e": -0.41}, {"ligand": "F", "count": 2, "distances_Å": {"Mo–F": 1.863}, "bond_order": 0.75, "relaxed_force_constant_N_per_m": 431, "ligand's_intrinsic_charge_e": -0.48}, {"ligand": "F", "count": 1, "distances_Å": {"Mo–F": 1.789}, "bond_order": 0.9, "relaxed_force_constant_N_per_m": 513, "ligand's_intrinsic_charge_e": -0.38}], "angles_degrees": {"F–Mo–F": [89, 90, 91, 111, 124, 178]}, "centre's_charge_e": {"intrinsic": 2.16, "Bader": 2.9}, "centre's_intrinsic_spin_population": 0.84, "dipole_moment_D": 0.72, "highest_filled_level_eV": -8.03, "orbital_gap_eV": 3.21, "zero_point_energy_kJ_per_mol": 29.0, "entropy_at_298_K_J_per_mol_K": 363, "strongest_harmonic_infrared_bands_[cm⁻¹,km/mol]": [[218, 48], [236, 8], [660, 242], [703, 349], [776, 226]], "atoms_Å": "Mo 0.000 0.000 0.000; F -1.335 -0.711 -0.993; F 1.244 -0.888 -1.066; F 0.786 1.570 -0.342; F -1.269 0.837 1.077; F 0.437 -1.081 1.383"}}, {"species": "Cl", "name": "chlorine atom", "formula": "Cl", "smiles": "[Cl]", "spin": "doublet", "⟨S²⟩_in_ωB97M-V": 0.752}], "run_times": ["search over shapes, conformers and spins, with the learned potential OrbMol-v2, 2 runs (6 to 7 atoms): 18 to 19 s each on 4 vCPUs (Intel Xeon).", "PBE0-D3(BJ) relaxations and vibrations, in the DFT code, 3 runs (1 to 7 atoms): 5 to 1,062 s each on 4 vCPUs (AMD EPYC, Intel Xeon).", "single points in four functionals, with PBE0's charges and bond orders, in the DFT code, 3 runs (1 to 7 atoms): 7 to 83 s each on 4 vCPUs (AMD EPYC, Intel Xeon).", "PBE0 single points without and with spin–orbit coupling, in the DFT code, 3 runs (2 to 7 atoms): 3 to 39 s each on 4 vCPUs (AMD EPYC).", "CCSD(T) in a triple-zeta basis, and MP2 in a quadruple-zeta one, in the DFT code (7 atoms): 43 s on 16 vCPUs (AMD EPYC).", "CCSD(T) in a triple-zeta basis, and MP2 in a quadruple-zeta one, in the DFT code (6 atoms): 428 s on 8 vCPUs (AMD EPYC).", "CCSD(T) in a triple-zeta basis, and MP2 in a quadruple-zeta one, in the DFT code (1 atoms): 4 s on 4 vCPUs (AMD EPYC).", "PBE0-D3(BJ) single points of the two unrelaxed fragments, in the DFT code (6 atoms): 13 s on 4 vCPUs (AMD EPYC)."]}